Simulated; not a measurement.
{"formula": "LaVI5O16", "space_group": "P2_1/c", "property": "a calculation that gave no result", "of": "the gap in a hybrid made for molecules, with unscreened exchange at long range", "method": {"name": "a long-range corrected hybrid, starting from the crystal as relaxed in r²SCAN", "program": "dft", "settings": {"hybrid": "LC-wPBE"}, "in_general": "CAM-B3LYP (Yanai et al., 2004) and LC-ωPBE (Vydrov and Scuseria, 2006) lack a crystal's screening. Spin–orbit coupling and zero-point motion are left out. Allowing for those, in our tests CAM-B3LYP's gaps were 1 to 3 eV too wide in semiconductors and main-group oxides, and LC-ωPBE's 4 to 5, reaching 5 and 7 with partly filled d shells. CAM-B3LYP was within about 1 eV in alkali halides and alkaline-earth fluorides. The DFT code gives the levels and the moments. Our own scripts find the band edges, taking levels between the k-mesh's points from a like hybrid of shorter range."}, "notes": ["Its times may leave out other runs that it had begun."], "structure": {"cell": {"a": 7.521, "b": 18.117, "c": 12.679, "beta": 124.25}, "sites": [["La", "4e", 0.0128, 0.2343, 0.2591], ["V", "4e", 0.4965, 0.5009, 0.7688], ["I", "4e", 0.0238, 0.5052, 0.2424], ["I", "4e", 0.1272, 0.6296, 0.5519], ["I", "4e", 0.3176, 0.3254, 0.1004], ["I", "4e", 0.345, 0.6634, 0.0675], ["I", "4e", 0.4631, 0.1235, 0.065], ["O", "4e", 0.0004, 0.0945, 0.2038], ["O", "4e", 0.0511, 0.1763, 0.4525], ["O", "4e", 0.1004, 0.0511, 0.8786], ["O", "4e", 0.1752, 0.6598, 0.8957], ["O", "4e", 0.2044, 0.6977, 0.4786], ["O", "4e", 0.2142, 0.6819, 0.6938], ["O", "4e", 0.2544, 0.194, 0.978], ["O", "4e", 0.2685, 0.2204, 0.7082], ["O", "4e", 0.2876, 0.0774, 0.6296], ["O", "4e", 0.3082, 0.5227, 0.2967], ["O", "4e", 0.319, 0.5639, 0.0853], ["O", "4e", 0.3134, 0.5158, 0.7976], ["O", "4e", 0.3525, 0.0879, 0.1526], ["O", "4e", 0.347, 0.686, 0.3112], ["O", "4e", 0.3636, 0.5709, 0.6148], ["O", "4e", 0.3943, 0.1673, 0.41]], "relaxed_in": "r²SCAN", "starting_structure": "a measured one from the Crystallography Open Database"}, "notes_on_the_results": {"notes": ["The run of LC-ωPBE didn't finish."]}, "run_times": {"this_calculation": ["LC-ωPBE single point, 2 runs (92 atoms, 4 k-points, spin-polarised): 28 to 86 min each on 32 vCPUs (Intel Xeon).", "The DFT code, double-range-separated hybrid single point with band energies, unfinished, 2 runs (92 atoms, 4 k-points, bands at 1 k-point, spin-polarised): 19 h each on 32 vCPUs (Intel Xeon).", "PBEsol+U single point, 2 runs (92 atoms, 4 k-points, spin-polarised): 31 to 57 s each on 16 vCPUs (Intel Xeon).", "PBEsol+U search for the lowest filling of the orbitals (92 atoms, 4 k-points, spin-polarised, light settings): 3.4 min on 16 vCPUs (Intel Xeon).", "Together these used 1263 vCPU-hours."]}}